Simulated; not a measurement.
{"formula": "AgAlS2", "space_group": "I-42d", "property": "doping limits", "method": {"name": "r²SCAN supercells of the charged native defects, at one k-point, corrected for their size, and set against HSE06's band edges", "program": "VASP 6.6.1, with our DFT code for the band edges and the permittivity, and pydefect 0.10.1 for the correction", "known_error": "Where two crystals' limits differed by 0.75 eV or more, the one with the lower value had reached the higher measured carrier density in 26 of 26 p-type pairs, mostly against three oxides, and 36 of 47 n-type ones, and in wide gaps the limits can be too hopeful by 0.7 eV or more."}, "notes": ["The limits are from vacancies of Ag, Al and S; interstitial Ag, Al and S; the antisites S on Ag, S on Al, Ag on S, Al on S, Al on Ag and Ag on Al. Net charges are in brackets, with any spin. With its electrons paired, each is taken at its usual charges, or, if it has none, at growing charges of both signs, up to one that is too great for it, and beyond 4 only as far as its ions' full charges lead. Unpaired electrons are tried where one of those states has a level for them. A listed state needn't be the defect's stable one anywhere in the gap, and at a high charge may include carriers that the host traps beside it. The supercell has 48 atoms, and its images lie 10.4 Å apart. There, at one mean-value k-point, away from Γ, VASP relaxed 54 defect structures with PBEsol, and then, with r²SCAN, each defect's best at each charge that it held. A relaxation stops, often at its first step in the second functional, once it is predicted to gain under 4 meV more in the first or 8 meV in the second, and that gain is counted. One that runs out of steps may have up to 50 meV left. The size correction (after Kumagai and Oba) uses a static permittivity of 7.5 to 7.7 by axis.", "A limit is the Fermi level at which the first of these native defects costs nothing, and says nothing of whether a dopant dissolves or is shallow.", "The remaining notes are on the crystal's structure and ground state.", "r²SCAN puts Cu's and Ag's filled d levels too high, so such a compound's gap is typically 0.6 to 1.1 eV too narrow, and can close."], "structure": {"cell": {"a": 5.732, "c": 10.34}, "sites": [["Ag", "4a", 0, 0, 0], ["Al", "4b", 0, 0, 0.5], ["S", "8d", 0.2953, 0.25, 0.125]], "relaxed_in": "r²SCAN", "starting_structure": "a measured one from the Crystallography Open Database"}, "values": {"host_band_gap_eV": 3.15, "p_type_limit_above_valence_band_eV": -0.07, "n_type_limit_below_conduction_band_eV": 1.13, "growth_for_these_limits": "the best for each doping"}, "ground_state": {"method": "r²SCAN", "program": "our DFT code", "energy_above_hull_meV_per_atom": 0, "magnetic_order": "none"}, "notes_on_the_results": {"notes": ["Aligned by the mean electrostatic potential, HSE06's valence-band top lies 0.56 eV below r²SCAN's, and its conduction-band bottom 0.11 eV above r²SCAN's, whose gap is 2.48 eV with the supercell's settings. The chemical potentials are bounded by the crystal's competing phases, calculated in our DFT code with r²SCAN at 0 K. Any lower form of its own formula is ignored.", "p-type limit: −0.07 eV, counted from the valence-band top into the gap, and so inside the band. Only with the Fermi level there would interstitial Ag (+) and Al on Ag (2+) cost nothing. In a gap this wide, the error in that edge leaves it open whether p-type doping is hindered. This is in the growth that favours p-type doping most, with chemical potentials, counted from the elements at 0 K, of −0.17 eV for Ag, −3.41 eV for Al and −0.03 eV for S, in equilibrium with solid AgS₂ (structure by analogy). The limit depends on how stable solid AgS₂ really is, for which only a predicted structure was used.", "In that growth, with the Fermi level at the valence-band top, the formation energies, in the order in which the donors would pin it, are 0.07 eV for interstitial Ag (+), 0.14 eV for Al on Ag (2+), 1.42 eV for interstitial Al (3+), 1.18 eV for the S vacancy (2+), 1.95 eV for Ag on S (3+), 1.41 eV for S on Al (2+, spin 1/2), 2.78 eV for S on Al (3+), 5.49 eV for Al on S (5+), 2.44 eV for Ag on S (2+, spin 1/2), 5.01 eV for Al on S (4+, spin 1/2), 2.66 eV for interstitial Al (2+, spin 1/2), 1.43 eV for S on Ag (+), 4.78 eV for Al on S (3+), 1.74 eV for S on Al (+), 2.23 eV for Ag on S (+), 2.41 eV for Al on Ag (+, spin 1/2), 5.76 eV for Al on S (2+, spin 1/2), 3.33 eV for the S vacancy (+, spin 1/2) and 6.48 eV for Al on S (+). Where a defect costs more at a greater charge, by these energies it never takes that charge with the Fermi level in the gap. Interstitial Ag (+) has 3 S at 2.52 to 2.60 Å, 2 Ag at 2.71 Å and 2 Al at 2.96 Å, and 2 Ag atoms have moved 0.9 to 1.0 Å away from it.", "n-type limit: 1.13 eV, counted from the conduction-band bottom into the gap. With the Fermi level there, the Ag vacancy (−) costs nothing. This is in the growth that favours n-type doping most, with chemical potentials, counted from the elements at 0 K, of 0.00 eV for Ag, −2.90 eV for Al and −0.37 eV for S, in equilibrium with elemental Ag and solid Ag₂S from the Materials Project.", "In that growth, with the Fermi level at the conduction-band bottom, the formation energies, in the order in which the acceptors would pin it, are −1.13 eV for the Ag vacancy (−), −1.63 eV for Ag on Al (2−), −1.31 eV for the Al vacancy (3−), −0.28 eV for Ag on Al (−, spin 1/2), −0.28 eV for the Al vacancy (2−, spin 1/2), 0.69 eV for interstitial S (2−), 4.11 eV for the S vacancy (3−, spin 1/2), 3.01 eV for the S vacancy (2−), 1.55 eV for interstitial S (−, spin 1/2), 4.74 eV for Ag on S (3−), 6.40 eV for Ag on S (4−, spin 1/2), 4.19 eV for Ag on S (2−, spin 1/2), 2.24 eV for the S vacancy (−, spin 1/2), 7.36 eV for Al on S (3−), 6.63 eV for Al on S (2−, spin 1/2), 3.46 eV for Ag on S (−) and 6.58 eV for Al on S (−). Where a defect costs more at a greater charge, by these energies it never takes that charge with the Fermi level in the gap. For a lower form of Ag on S (3−) there is only a rough estimate from PBEsol, by which it would pin the Fermi level later. Around the Ag vacancy (−), its 4 nearest S (at first 2.57 Å away) move about 0.1 Å inwards.", "HSE06 often falls short in a gap this wide. DD-RSH-CAM, a hybrid whose exact exchange follows the crystal's screening in r²SCAN, puts the band edges 3.8 eV apart, by our DFT code and without spin–orbit coupling. With its edges in place of HSE06's, the same defects would give a p-type limit of 0.40 eV and an n-type limit of 1.36 eV. In our tests on four oxides and nitrides, published n-type limits lay within about 0.2 eV of DD-RSH-CAM's, and three p-type ones between the two hybrids'.", "S on Ag (3+) and S on Ag (2+) are left out, since each doesn't hold that charge here, and takes electrons from the valence band or from distant atoms. Whether a defect holds a charge was tested only in PBEsol or r²SCAN, so a state that is left out might be held with the Fermi level between r²SCAN's band edge and HSE06's. The p-type limit lies beyond r²SCAN's own band edge, so such a state could pin the Fermi level sooner. A hole or an electron in a wide orbital that is made of a band's own states is taken to move with that band's edge from r²SCAN to HSE06. The formation energies above include that change, which is 1.12 eV for S on Al (3+)."]}, "run_times": {"this_property": ["Our DFT code, r²SCAN single point (8 atoms, 75 k-points): 3 s on 4 vCPUs (AMD EPYC).", "Our DFT code, HSE06 single point with band energies (8 atoms, 75 k-points, bands at 2 k-points): 19 s on 16 vCPUs (AMD EPYC).", "Our DFT code, r²SCAN single point with band energies (8 atoms, 5×5×5 k-mesh, bands at 4 k-points): 4 s on 4 vCPUs (AMD EPYC).", "Our DFT code, r²SCAN DFPT Γ-point phonons, permittivity and Born charges with their ground state (8 atoms, 5×5×5 k-mesh, 5×5×5 k-mesh for the density and further k-points of its own for the field's response): 40 s on 16 vCPUs (Intel Xeon).", "pydefect, finite-size charge corrections, 91 runs: 1 to 3 s each on 4 vCPUs (AMD EPYC), summing to 3.0 min.", "Our DFT code, r²SCAN DFPT permittivity and Born charges with their ground state (8 atoms, 5×5×5 k-mesh, 5×5×5 k-mesh for the density and further k-points of its own for the field's response): 23 s on 16 vCPUs (Intel Xeon).", "Our DFT code, RPA@r²SCAN dielectric matrix at one q-point with its ground state (8 atoms, 4 k-points, 709 empty bands, 150 eV screening cutoff): 8 s on 16 vCPUs (AMD EPYC).", "Our DFT code, DD-RSH-CAM single point (8 atoms, 75 k-points): 18 s on 16 vCPUs (AMD EPYC).", "Our DFT code, DD-RSH-CAM's screened stand-in single point with band energies (8 atoms, 75 k-points, bands at 2 k-points): 32 s on 16 vCPUs (AMD EPYC).", "Its runs, timed or not, include those on the perfect crystal, and any on an element, but not those behind its hull of competing phases."]}}